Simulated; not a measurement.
{"step": "Ru(acac)2(CO)2* → Ru(acac)(CO)2* + acac*", "covered_by": "CH3CH(CH2)CH3*, 3 in the cell, or 1.9 a nm²", "abbreviations": {"CH3CH(CH2)CH3": "isobutyl, C4H9", "acac": "acetylacetonate, C5H7O2"}, "face": "RuAl(100)", "about": "Part of a network of reactions for the thermal atomic layer deposition of RuAl on itself. The slab was cut from the crystal at rev-vdW-DF2's lattice (a = 2.993 Å), and is 8.8 Å thick, with its lowest 57% of atoms held and Al outermost. In rev-vdW-DF2 it had the lowest surface energy of 8 endings of 5 low-index faces that aren't polar, each in its smallest cell, at chemical potentials midway between those of the film's equilibria with its two neighbouring solids. In rev-vdW-DF2's tests of this slab with Cl, CO and an adatom, a finer k-mesh than the energies' moved an energy of adsorption by up to 0.02 eV (0.9%), a wider cell (where the site was the same) by 0.02 eV (0.9%), and more held layers by 0.02 eV (1.2%), where the percentages are of those energies' mean size.", "method": "Plane-wave PAW DFT in our DFT code. rev-vdW-DF2 made the structures and vibrations, from starts that learned potentials proposed, and r²SCAN+rVV10, optB88-vdW and RPBE are single points on those structures. optB88-vdW is close kin to rev-vdW-DF2, so their agreement shows little. RPBE has no dispersion, so it binds large fragments too weakly, to the slab and to each other. A star marks what is adsorbed. Energies are electronic, with no zero-point energy unless they say so. PET-MAD ran with D3 dispersion. The slab is Al72Ru54, with its lowest 72 atoms held, in a cell of 1.61 nm² by 30 Å, with a dipole correction. Its k-mesh is 2×2 shifted for structures and 3×3 for energies, which are extrapolated from a Gaussian smearing of 0.2 eV. Each energy had a search for lower electronic states. rev-vdW-DF2's also tested for a magnet, and the other methods have spin only where it found one. In a bond or a structure the slab's atoms are marked (s) and the layer's (l), and z is from the slab's highest atom under the layer alone. Atoms count as bonded within 1.22 times the sum of their covalent radii plus 0.1 Å, and hollows of different stacking aren't told apart. Wavenumbers are with the slab held still, so by the reduced mass the stretch of a bond to one of its atoms is too low, by up to about half where that atom is much the lighter. The layer is held still too, so the stretch of a heavy atom's bond to one of its light atoms can be several times too low. The layer's copies are spectators, and whatever the equation names is added to them. Every structure has that same count, which stay whole on the slab but are arranged anew, and its energy is taken against the layer alone, as its own search arranged it, which needn't be the lowest way. What is added can squeeze the spectators into the rest of a small cell, which can cost more than on a wide face at this coverage. Only a metal atom that is added, bare or in a complex, may bond to spectators, and not if one of its ligands is their like. Any other bond to one counts as another species, and so as another step. Whether such a layer would form, or last at a process's temperature, isn't tested here. Each reactant and product is at its lowest found, in a cell of its own with the whole layer. But Ru(acac)2(CO)2* was sought by landing the free molecule, so a lower form may lie behind a barrier. A path may pass through such a form, and the values still count from the given one.", "the_layer_alone_in_rev-vdW-DF2": {"copies_by_their_bonds": {"C to 1 Al": 3}}, "search": "The learned potential PET-MAD began 32 scans, tried tops in 144 further arrangements of the spectators, and refined the lowest. A further search put DFT's top on the clean face among the spectators. Another search began from a low pose of Ru(acac)2(CO)2* that DFT had relaxed. DFT tried only the lowest few paths, and a lower one may exist. Moves between sites, of the spectators too, are taken to be faster than the step.", "known_errors": ["Against 15 barriers of small molecules on Ru, Rh, Ir and NiAl, derived from measurements (three are those of functionals that match molecular beams, one of them RPBE), the mean absolute error was 0.41 eV (46% of the mean size) in rev-vdW-DF2, 0.50 (55%) in r²SCAN+rVV10, 0.35 (39%) in optB88-vdW and 0.16 (18%) in RPBE. On average rev-vdW-DF2 put the 7 from the gas 0.56 eV (77%) too low, the 5 splittings on the surface 0.29 eV (31%) too low and the 3 recombinations 0.28 eV (22%) too high. In rev-vdW-DF2, 29 differences between them of over 0.2 eV (0.87 on average) were 58% off, and 86% had the right sign. So rev-vdW-DF2 missed our pass mark (0.2 eV and 25%, with differences under 50% off and 85% right in sign). RPBE met it. Trends between faces are barely tested. No measured case had a halogen, a precursor or a large ligand, or was on Mo or a silicide.", "In all 26 whole reactions that were checked against tabulated enthalpies (of metal halides, carbonyls and RuO₄), all four methods put the way from the gaseous precursor to the film too far uphill, by a mean 1.6 to 1.9 eV a molecule (47% to 57% of the mean size). Their spread doesn't show this error, and how it's shared among the steps is unknown.", "That check is of clean faces. Among spectators only two values were checked, water's binding among O on Ru and CO's barrier to burning among O on Rh (with 0.44 of a layer, against the measured 0.5), and the mean absolute error was 0.18 eV (20% of the mean size) in rev-vdW-DF2, 0.33 (37%) in r²SCAN+rVV10, 0.18 (21%) in optB88-vdW and 0.27 (30%) in RPBE. These are too few for a pass.", "A lower arrangement may exist. A fragment that is no step's reactant has seldom had such a start.", "Of 161 random states and tops on covered faces, a search twice as long from another seed found one lower by over 0.1 eV for 29 (18%), by 1.12 eV at most, and only a higher one for 25. It found one for 1 of the 2 that had none.", "In 14 random cases with no spin in the narrower cells, VASP's r²SCAN+rVV10 gave the saddles' heights over their two ends within 0.008 eV of this program's on average (1.0% of their mean size), and 0.04 eV at worst."], "outcome": "The top is a saddle that was converged on DFT's forces, with a negative curvature along its mode. DFT relaxations from its two sides gave the structures before and after it. Those could stop at 0.05 eV/Å, so either may be a shelf and no true minimum.", "top_above_the_reactants_eV": {"covered": {"rev-vdW-DF2": 0.16, "r²SCAN+rVV10": 0.28, "optB88-vdW": 0.14, "RPBE": -0.07, "range": "0.35 eV, 215% of their mean size (0.14 eV without RPBE)"}, "clean": {"rev-vdW-DF2": 0.81, "r²SCAN+rVV10": 0.92, "optB88-vdW": 0.78, "RPBE": 0.81}}, "top_above_the_free_molecule_eV": {"covered": {"rev-vdW-DF2": -4.23, "r²SCAN+rVV10": -4.14, "optB88-vdW": -4.75, "RPBE": -1.02, "range": "3.73 eV, 106% of their mean size (0.61 eV without RPBE)", "signs": "agree"}, "clean": {"rev-vdW-DF2": -3.7, "r²SCAN+rVV10": -3.53, "optB88-vdW": -4.08, "RPBE": -1.38}}, "rise_of_the_top_from_the_clean_face_eV": {"rev-vdW-DF2": -0.53, "r²SCAN+rVV10": -0.6, "optB88-vdW": -0.68, "RPBE": 0.36, "range": "1.04 eV, 192% of their mean size (0.15 eV without RPBE)", "signs": "differ, but only by RPBE's"}, "rates": {"about": "By transition-state theory, at kT/h over the highest in free energy of the top and the two sides, with no tunnelling, diffusion or count of equivalent paths. Where two fragments meet, a constant is per site, and is to be multiplied by both coverages. The adsorbate's atoms vibrate harmonically on a rigid slab, with imaginary modes and those under 50 cm⁻¹ raised to that, which understates the entropy of what is loosely bound. They leave out the layer's own vibrations and the entropy of its arrangements. The products apart have no energy here, so no rise to them is counted.", "°C": [200, 300, 400], "forward": {"rev-vdW-DF2_zero_point_change_to_the_top_eV": -0.05, "rev-vdW-DF2_prefactor_over_the_top_at_300_°C_per_s": "1.0e+14", "log10_rate_constant_per_s": {"rev-vdW-DF2": [12.8, 13.1, 13.1], "r²SCAN+rVV10": [11.5, 12.0, 12.4], "optB88-vdW": [13.0, 13.1, 13.1], "RPBE": [13.0, 13.1, 13.1], "range": [1.5, 1.1, 0.7], "range_without_RPBE": [1.5, 1.1, 0.7]}}, "from_the_gas": {"about": "Of an ideal gas that is trapped at every collision, and then either leaves or takes this step, on 15 sites a nm². It assumes a free way to where the path begins, which may be a ready hole in the layer, so the real chance may be orders of magnitude lower.", "collisions_per_site_and_s_at_10_Pa": [4300.0, 3900.0, 3600.0], "log10_chance_per_collision_if_the_way_in_is_free": {"rev-vdW-DF2": [0.0, 0.0, 0.0], "r²SCAN+rVV10": [0.0, 0.0, 0.0], "optB88-vdW": [0.0, 0.0, 0.0], "RPBE": [0.0, -0.5, -1.5], "range": [0.0, 0.5, 1.5], "range_without_RPBE": [0.0, 0.0, 0.0]}}}, "in_rev-vdW-DF2": {"apart": {"Ru(acac)2(CO)2*": "O to 1 Al (×5); C to 1 Al"}, "along_the_path": {"before": {"eV_against_the_top_on_the_structures_mesh": -0.07, "parting_Ru1–O29_Å": 2.38, "bonded": "Ru to 1 Al; O to 1 Al (×5); C to 1 Al"}, "top": {"eV_against_the_top_on_the_structures_mesh": 0.0, "parting_Ru1–O29_Å": 2.78, "bonded": "Ru to 2 Al; O to 1 Al (×5); C to 1 Al"}, "after": {"eV_against_the_top_on_the_structures_mesh": -1.26, "parting_Ru1–O29_Å": 4.34, "bonded": "Ru to 2 Al; O to 1 Al (×5); C to 1 Al"}}, "at_the_top": {"bonds_to_the_slab_Å": {"Ru1–Al(s)": [2.75, 2.97], "O7–Al(s)": [1.78], "O15–Al(s)": [1.82], "O21–Al(s)": [1.82], "O29–Al(s)": [1.91], "C30–Al(s)": [2.29], "O31–Al(s)": [1.95]}, "own_bonds_Å": {"Ru1–C6": 2.27, "C2–C6": 1.51, "C6–O7": 1.34, "Ru1–C8": 2.38, "C6–C8": 1.46, "C8–C10": 1.4, "C10–C11": 1.5, "C10–O15": 1.29, "C16–C20": 1.5, "C20–O21": 1.29, "C20–C22": 1.41, "C22–C24": 1.41, "C24–C25": 1.49, "C24–O29": 1.3, "Ru1–C30": 1.8, "C30–O31": 1.25, "Ru1–C32": 1.88, "C32–O33": 1.17}, "bader_charge_e": -3.47, "bader_charges_e": {"Ru1": 0.38, "C2": 0.04, "C6": 0.57, "O7": -1.36, "C8": -0.12, "C10": 0.74, "C11": 0.01, "O15": -1.36, "C16": 0.01, "C20": 0.76, "O21": -1.36, "C22": -0.05, "C24": 0.69, "C25": 0.0, "O29": -1.33, "C30": 0.24, "O31": -1.32, "C32": 0.84, "O33": -1.14}, "work_function_eV": {"the_layer_alone": 3.75, "with_it": 3.88}, "wavenumbers_cm-1": "63i 54 60 67 70 78 79 84 89 97 103 108 121 141 147 154 159 164 168 185 191 201 219 231 245 260 273 274 282 331 359 377 391 407 430 456 459 491 493 501 539 544 576 589 598 624 631 794 859 889 909 926 938 979 985 999 1001 1004 1008 1011 1015 1157 1200 1208 1237 1272 1330 1336 1341 1346 1350 1388 1392 1406 1406 1415 1421 1426 1427 1443 1461 1472 1478 1511 1890 2870 2912 2928 2930 2974 2979 2987 3010 3041 3042 3046 3072 3080 3091", "to_the_nearest_spectators_Å": ["H14–H(l) 2.23", "H27–H(l) 2.45", "C22–H(l) 2.61"], "structure_Å": "Ru1 0.00 0.00 2.25; C2 -2.81 0.53 3.56; H3 -3.78 0.14 3.92; H4 -2.18 0.79 4.41; H5 -3.01 1.44 2.97; C6 -2.17 -0.51 2.66; O7 -2.94 -0.82 1.61; C8 -1.42 -1.57 3.33; H9 -1.31 -1.44 4.40; C10 -1.12 -2.87 2.89; C11 -0.85 -3.91 3.94; H12 -1.80 -4.41 4.19; H13 -0.45 -3.48 4.87; H14 -0.17 -4.69 3.56; O15 -1.11 -3.30 1.67; C16 2.47 -6.00 3.65; H17 3.05 -6.75 3.07; H18 1.51 -6.47 3.89; H19 3.02 -5.76 4.57; C20 2.24 -4.80 2.78; O21 1.62 -5.02 1.67; C22 2.74 -3.55 3.18; H23 3.36 -3.57 4.08; C24 2.65 -2.29 2.56; C25 3.57 -1.20 3.00; H26 4.11 -1.45 3.92; H27 3.01 -0.26 3.12; H28 4.31 -1.02 2.20; O29 1.80 -2.02 1.61; C30 0.48 1.66 1.71; O31 1.12 2.72 1.66; C32 0.68 0.21 3.99; O33 1.06 0.57 5.03; Al(s) -0.67 1.09 -0.18; Al(s) 1.50 -1.12 -0.06; Al(s) -2.76 -1.03 -0.15; Al(s) -0.72 -3.19 -0.10; Al(s) 1.49 -5.25 -0.13; Al(s) 1.46 3.18 -0.20; H(l) -0.96 -6.38 2.35; H(l) 4.35 1.53 2.10; H(l) 4.97 -4.65 2.40"}}, "notes": ["On the clean face, the saddle's mode hardly changes the reacting Ru–C distance, so it's mainly another motion, such as a turn, a slide or an approach to the slab.", "The two faces' tops are bound in unlike ways, so their difference includes a change of path.", "Where a top lies below the reactants or the products, the barrier is only the rise to the higher of those."], "doubts": ["The barrier to getting through the layer from the gas has no estimate here, and may be what limits this step."], "run_times": ["a search for a fragment's layers with the learned potential PET-MAD (269 atoms): 10,760 s on 16 vCPUs (AMD EPYC).", "anneals by molecular dynamics, and relaxations with a learned potential, and not DFT (165 atoms): 103 s on one shared H100.", "relaxations with a learned potential, and not DFT (165 atoms): 2 s on one shared H100.", "rev-vdW-DF2 relaxation of a slab in our DFT code, 4 runs (165 atoms): 365 to 1,271 s each on 16 vCPUs (AMD EPYC, Intel Xeon).", "rev-vdW-DF2 single point on a slab in our DFT code, with a search for lower electronic states, 4 runs (165 to 198 atoms): 59 to 468 s each on 16 vCPUs (AMD EPYC, Intel Xeon).", "a search for a fragment's poses with the learned potential PET-MAD (159 atoms): 1,944 s on 16 vCPUs (AMD EPYC).", "a search for a step's saddles with the learned potential PET-MAD, 4 runs (159 to 198 atoms): 2,059 to 6,394 s each on 16 vCPUs (AMD EPYC, Intel Xeon).", "a search for a fragment's poses among spectators with the learned potential PET-MAD (198 atoms): 3,888 s on 16 vCPUs (Intel Xeon).", "rev-vdW-DF2 search for a saddle and its ends in our DFT code, with the learned potential PET-MAD choosing the steps, 5 runs (198 atoms): 1,141 to 9,344 s each on 16 vCPUs (AMD EPYC, Intel Xeon).", "r²SCAN+rVV10 single point on a slab in our DFT code, with a search for lower electronic states, 2 runs (165 to 198 atoms): 308 to 1,224 s each on 16 vCPUs (AMD EPYC, Intel Xeon).", "optB88-vdW single point on a slab in our DFT code, with a search for lower electronic states, 2 runs (165 to 198 atoms): 137 to 209 s each on 16 vCPUs (AMD EPYC, Intel Xeon).", "RPBE single point on a slab in our DFT code, with a search for lower electronic states, 2 runs (165 to 198 atoms): 81 to 91 s each on 16 vCPUs (AMD EPYC).", "rev-vdW-DF2 relaxation of a held top in our DFT code, with the learned potential PET-MAD choosing the steps (198 atoms): 226 s on 16 vCPUs (Intel Xeon).", "rev-vdW-DF2 force constants of an adsorbate by finite differences in our DFT code, 6 runs (198 atoms): 973 to 2,008 s each on 16 vCPUs (AMD EPYC, Intel Xeon)."]}